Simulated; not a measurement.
{"material": "amorphous Hf₉₃Ge₇ oxide", "nominal_atomic_percent": {"Ge": 2.33, "Hf": 31.0, "O": 66.67}, "how_its_cells_were_made": "The learned potential PET-MAD-S 1.6 cooled 6 melts of about 100 atoms (starting temperature 4200 to 4500 K) at 92 to 99 K/ps, with its pressure corrected to DFT's, to 45% of their starting temperature, and then to 300 K in a few ps. VASP, in r²SCAN+rVV10 without spin, then relaxed each glass's atoms and volume at 0 K. Springs kept the hot anions from pairing. So fast a quench leaves more disorder than a real glass has, and the composition may really crystallise or unmix.", "cell": "Number 4 of 6. One cell's values scatter about the glass's.", "atoms_in_the_cell": {"Ge": 2, "Hf": 31, "O": 66}, "structure": {"method": "A learned potential's quench, last relaxed in r²SCAN+rVV10 by our DFT code.", "cubic_cell_side_angstrom": 10.746, "positions_angstrom": {"Ge": [[9.08, 1.46, 8.14], [5.09, 8.7, 7.93]], "Hf": [[9.72, 2.47, 5.12], [5.93, 1.25, 3.75], [1.29, 4.67, 10.53], [1.54, 2.85, 7.33], [5.67, 9.3, 1.96], [2.83, 9.79, 3.27], [9.66, 4.78, 7.99], [0.69, 7.81, 6.17], [0.26, 1.28, 0.09], [1.64, 2.0, 3.77], [7.62, 9.15, 9.88], [3.09, 6.31, 8.09], [10.18, 5.28, 3.1], [7.65, 6.68, 1.59], [7.52, 3.6, 1.07], [8.2, 7.46, 7.06], [8.75, 0.84, 2.35], [3.52, 1.91, 1.21], [5.14, 6.47, 10.33], [2.34, 10.56, 6.43], [8.36, 10.1, 5.12], [2.43, 7.14, 1.45], [10.25, 8.68, 1.93], [6.82, 4.68, 4.76], [2.07, 5.19, 4.72], [5.97, 1.05, 9.74], [6.5, 4.08, 8.52], [0.44, 8.85, 9.25], [4.53, 4.67, 2.71], [5.63, 7.64, 4.93], [4.67, 2.46, 6.34]], "O": [[10.36, 1.71, 3.34], [9.96, 10.51, 1.02], [6.65, 4.88, 2.63], [8.37, 3.05, 7.82], [4.59, 9.05, 3.95], [0.82, 9.64, 7.32], [5.61, 0.92, 5.66], [3.67, 8.8, 1.56], [9.19, 0.8, 6.52], [2.85, 3.61, 5.87], [4.8, 5.17, 8.77], [8.08, 1.4, 4.44], [9.52, 8.62, 5.85], [1.89, 0.76, 2.13], [0.76, 7.96, 0.3], [2.99, 0.7, 4.59], [10.25, 4.86, 9.83], [4.11, 7.84, 9.18], [10.04, 6.49, 7.08], [7.36, 6.47, 5.45], [5.95, 10.06, 8.75], [6.77, 10.52, 0.57], [6.94, 8.94, 5.99], [5.48, 2.28, 8.18], [7.09, 2.07, 2.25], [0.64, 3.83, 4.06], [7.01, 10.29, 3.29], [6.72, 7.82, 8.52], [0.44, 6.39, 4.55], [9.5, 9.89, 3.45], [9.29, 7.1, 2.83], [0.87, 1.59, 5.71], [2.73, 6.09, 10.35], [9.23, 8.62, 8.72], [8.24, 0.45, 9.26], [4.77, 7.32, 6.77], [8.7, 8.16, 0.61], [4.9, 3.35, 1.17], [3.88, 9.7, 7.15], [6.85, 5.4, 10.7], [3.02, 1.55, 7.38], [9.29, 2.26, 0.87], [1.92, 9.09, 5.03], [10.69, 1.99, 8.79], [5.04, 5.75, 4.46], [6.08, 3.99, 6.5], [2.88, 6.01, 3.16], [0.9, 5.48, 1.6], [2.98, 3.25, 2.93], [4.16, 0.99, 10.4], [4.46, 6.19, 1.38], [1.12, 10.58, 9.9], [1.44, 7.44, 8.26], [8.79, 4.17, 4.39], [1.74, 2.75, 0.26], [5.34, 3.15, 4.22], [1.93, 4.48, 8.46], [1.37, 8.46, 2.67], [8.91, 4.96, 1.56], [4.57, 0.49, 2.4], [6.97, 2.82, 10.07], [10.61, 3.74, 6.57], [2.33, 6.4, 6.23], [6.55, 7.7, 2.95], [7.84, 5.55, 7.99], [6.24, 8.0, 0.4]]}}, "density": {"method": "The volume that VASP's r²SCAN+rVV10 gave after the learned potential's quench.", "known_error": "It was 4% from the measured density (root mean square) in 45 oxide glasses and dense films.", "g_per_cm3": 9.01}, "thermal_conductivity": {"method": "Calculated by the harmonic theory of Allen and Feldman, in r²SCAN+rVV10 without spin, by our plane-wave PAW DFT code. That relaxed the cell's atoms again at its volume, to 0.003 eV/Å, and found its force constants by perturbation theory, at 500 eV and Γ. They were interpolated to 4×4×4 wavevectors, with the long-ranged forces of the Born charges. A mode's diffusivity sums its couplings to the others by the heat flux, and we gave that sum's delta function a Gaussian's standard deviation of 1.1 meV, which is four spacings of the lower half of the modes. The modes have Bose–Einstein statistics, and the structure is frozen at every temperature. Anharmonicity, the long free paths of sound waves, any electrons' heat and a film's interfaces are left out.", "known_error": "It usually reads low, and it failed its check on films. For about 55 bulk oxide glasses at room temperature, it gave a median 0.8 of the measured value, and 0.65 to 1.1 for eight in ten. About a quarter of those were measured as diffusivities, which we multiplied by our own heat capacities. For 19 oxide and nitride films the median was 0.8 too, but that range was 0.5 to 1.6, and it predicted the changes between one laboratory's films no better than assuming none. In–Zn and In–Ga–Zn oxides read 0.45 to 0.75, and no oxide of Hf or Zr could be checked. Other temperatures are nearly unchecked, and the cold values can be much lower still, as Si₃N₄'s was at 100 K.", "at_300_k_w_per_m_k": 0.82, "along_x_y_and_z_at_300_k_w_per_m_k": [0.814, 0.829, 0.816], "by_temperature_w_per_m_k": {"100 K": 0.408, "150 K": 0.557, "200 K": 0.672, "250 K": 0.757, "300 K": 0.82, "400 K": 0.899, "500 K": 0.944, "600 K": 0.971}}, "dielectric_response": {"method": "Perturbation theory in r²SCAN+rVV10 by our DFT code, on a shifted 2×2×2 mesh, with the ions' part from the harmonic modes at Γ. One soft mode can dominate that part in a cell.", "known_error": "These weren't themselves checked against measurements. In 356 oxide cells both constants were a median 2% above those of a method in VASP, whose static constant erred by about 25% against measured oxides. That one was 1.6 to 1.8 times too high for five of nine films with much La or Zr, and only 0.4 to 0.6 of the four highest measured constants, those of Nb₂O₅, SrTa₂O₆, LaLuO₃ and a bismuth borate.", "electronic_dielectric_constant": 4.23, "static_dielectric_constant": 18.0, "mean_born_charges_e": {"Ge": 3.92, "Hf": 4.94, "O": -2.44}}, "run_times": ["r²SCAN+rVV10 relaxation, perturbation theory with a field and Allen–Feldman sums in our DFT code (99 atoms): 789 s on 16 vCPUs (AMD EPYC)."]}